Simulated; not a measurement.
{"step": "Ru(chd)(CO)3* → Ru(chd)(CO)2* + CO*", "abbreviations": {"chd": "1,3-cyclohexadiene, C6H8"}, "face": "Ru(10-11)", "about": "Part of a network of reactions for the thermal atomic layer deposition of Ru on itself. The slab was cut from the crystal at rev-vdW-DF2's lattice (a = 2.711, c = 4.276 Å), and is 6.5 Å thick, with its lowest 50% of atoms held. In rev-vdW-DF2 its surface energy is 10% above that of the lowest face that was tried, (0001). In rev-vdW-DF2's tests of this slab with Cl, CO and an adatom, a finer k-mesh than the energies' moved an energy of adsorption by up to 0.02 eV (1.0%), a wider cell (where the site was the same) by 0.008 eV (0.4%), and more held layers by 0.09 eV (4.8%), where the percentages are of those energies' mean size.", "method": "Plane-wave PAW DFT in our DFT code. rev-vdW-DF2 made the structures and vibrations, from starts that learned potentials proposed, and r²SCAN+rVV10, optB88-vdW and RPBE are single points on those structures. optB88-vdW is close kin to rev-vdW-DF2, so their agreement shows little, and RPBE has no dispersion, so it binds large fragments too weakly. A star marks what is adsorbed. Each fragment is alone in its cell on a clean face, where a film that grows is crowded and rough. Energies are electronic, with no zero-point energy unless they say so. The slab is Ru96, with its lowest 48 atoms held, in a cell of 1.59 nm² by 25 Å, with a dipole correction. Its k-mesh is 2×2 shifted for structures and 2×2 shifted for energies, which are extrapolated from a Gaussian smearing of 0.2 eV. Each energy had a search for lower electronic states. rev-vdW-DF2's also tested for a magnet, and the other methods have spin only where it found one. Wavenumbers are with the slab held still, so by the reduced mass the stretch of a bond to one of its atoms is too low, by up to about half where that atom is much the lighter. Reactants and products are each at their lowest found, and apart, from runs that aren't among those timed here. For a metal complex that any cycle doses, a whole silane, H2, O2, O3 and N2O, that is only among the forms in which it lands from the gas. Free molecules and solids were relaxed in rev-vdW-DF2 too, in cells and meshes of their own, and each method has one cutoff for them and the slab. Atoms count as bonded within 1.22 times the sum of their covalent radii plus 0.1 Å, and hollows of different stacking aren't told apart.", "search": "The learned potential PET-MAD began 18 scans and 40 guesses with the bonds half made, and refined the lowest, which it also tried at 24 other places. Another learned potential climbed from 32 copies of the lowest tops. DFT tried 4 of the lowest paths, and a lower one may exist. Moves between sites and conformers are taken to be faster than the step. One calculator jumped between all these structures, which is the likely cause of any warning on its trajectory's energy.", "known_errors": ["Against 15 barriers of small molecules on Ru, Rh, Ir and NiAl, derived from measurements (three are those of functionals that match molecular beams, one of them RPBE), the mean absolute error was 0.41 eV (46% of the mean size) in rev-vdW-DF2, 0.50 (55%) in r²SCAN+rVV10, 0.35 (39%) in optB88-vdW and 0.16 (18%) in RPBE. On average rev-vdW-DF2 put the 7 from the gas 0.56 eV (77%) too low, the 5 splittings on the surface 0.29 eV (31%) too low and the 3 recombinations 0.28 eV (22%) too high. In rev-vdW-DF2, 29 differences between them of over 0.2 eV (0.87 on average) were 58% off, and 86% had the right sign. So rev-vdW-DF2 missed our pass mark (0.2 eV and 25%, with differences under 50% off and 85% right in sign). RPBE met it. Trends between faces are barely tested. No measured case had a halogen, a precursor or a large ligand, or was on Mo or a silicide.", "In all 26 whole reactions that were checked against tabulated enthalpies (of metal halides, carbonyls and RuO₄), all four methods put the way from the gaseous precursor to the film too far uphill, by a mean 1.6 to 1.9 eV a molecule (47% to 57% of the mean size). Their spread doesn't show this error, and how it's shared among the steps is unknown.", "A random 162 steps were searched again on PET-MAD alone, about three times as hard and from another seed. In rev-vdW-DF2 its top was over 0.1 eV lower (about 14% of a typical barrier) in 24, and that much higher in 11. Only 10 of the lower ones were converged saddles that lead to the products, and those were at most 0.5 eV lower.", "As a test of the program alone, VASP made r²SCAN+rVV10 single points on the same structures for 1099 steps of smaller fragments without spin. Its barriers differed from our DFT code's by a mean 0.004 eV (0.6% of their mean size), and by at most 0.03."], "outcome": "On the lowest proposed path DFT found no saddle, and its start relaxed straight to the products. The top is no stationary point: DFT relaxed it with its reacting coordinates held where PET-MAD's path was highest, and with springs on any other bond within the adsorbate that was about to part.", "top_above_the_reactants_eV": {"rev-vdW-DF2": 0.17, "r²SCAN+rVV10": 0.29, "optB88-vdW": 0.1, "RPBE": -0.01, "range": "0.30 eV, 211% of their mean size (0.19 eV without RPBE)"}, "top_above_the_free_molecule_eV": {"rev-vdW-DF2": -4.31, "r²SCAN+rVV10": -4.93, "optB88-vdW": -4.07, "RPBE": -1.58, "range": "3.35 eV, 90% of their mean size (0.86 eV without RPBE)", "signs": "agree"}, "reaction_energy_eV": {"r²SCAN+rVV10": -0.53, "RPBE": -0.86, "signs": "agree"}, "rates": {"about": "By transition-state theory, at kT/h over the highest in free energy of the top and the two sides, with no tunnelling, diffusion or count of equivalent paths. Where two fragments meet, a constant is per site, and is to be multiplied by both coverages. The adsorbate's atoms vibrate harmonically on a rigid slab, with imaginary modes and those under 50 cm⁻¹ raised to that, which understates the entropy of what is loosely bound.", "°C": [200, 300, 400], "forward": {"rev-vdW-DF2_zero_point_change_to_the_top_eV": 0.0, "rev-vdW-DF2_prefactor_over_the_top_at_300_°C_per_s": "5.4e+12", "log10_rate_constant_per_s": {"rev-vdW-DF2": [10.9, 11.3, 11.5], "r²SCAN+rVV10": [9.6, 10.2, 10.6], "optB88-vdW": [11.6, 11.9, 12.0], "RPBE": [12.8, 12.8, 12.8], "range": [3.2, 2.6, 2.2], "range_without_RPBE": [2.0, 1.7, 1.4]}}, "backward": {"rev-vdW-DF2_zero_point_change_to_the_top_eV": -0.05, "rev-vdW-DF2_prefactor_over_the_top_at_300_°C_per_s": "4.0e+12", "log10_rate_constant_per_s": {"rev-vdW-DF2": [5.2, 6.5, 7.4], "r²SCAN+rVV10": [4.3, 5.8, 6.8], "optB88-vdW": [5.9, 7.1, 7.9], "RPBE": [4.1, 5.6, 6.6], "range": [1.8, 1.5, 1.3], "range_without_RPBE": [1.6, 1.3, 1.1]}}, "from_the_gas": {"about": "Of an ideal gas that is trapped at every collision, and then either leaves or takes this step, on 15 sites a nm².", "collisions_per_site_and_s_at_10_Pa": [5000.0, 4500.0, 4200.0], "log10_chance_per_collision": {"rev-vdW-DF2": [0.0, 0.0, 0.0], "r²SCAN+rVV10": [0.0, 0.0, 0.0], "optB88-vdW": [0.0, 0.0, 0.0], "RPBE": [0.0, 0.0, 0.0], "range": [0.0, 0.0, 0.0], "range_without_RPBE": [0.0, 0.0, 0.0]}}}, "in_rev-vdW-DF2": {"apart": {"Ru(chd)(CO)3*": "Ru to 4 Ru; C to 1 Ru; C to 2 Ru (×3); H to 1 Ru; O to 1 Ru; O to 2 Ru", "Ru(chd)(CO)2*": "Ru to 4 Ru; C to 3 Ru; O to 1 Ru; C to 2 Ru; O to 2 Ru", "CO*": "C to 4 Ru"}, "along_the_path": {"top": {"eV_against_the_top_on_the_structures_mesh": 0.0, "parting_Ru1–C18_Å": 2.09, "bonded": "Ru to 4 Ru; C to 2 Ru (×2); H to 1 Ru (×2); C to 3 Ru; O to 1 Ru; C to 1 Ru"}, "after": {"eV_against_the_top_on_the_structures_mesh": -0.5, "parting_Ru1–C18_Å": 3.54, "bonded": "Ru to 4 Ru; C to 2 Ru (×2); H to 1 Ru (×2); C to 3 Ru (×2); O to 1 Ru"}}, "at_the_top": {"bonds_to_the_slab_Å": {"Ru1–Ru(s)": [2.7, 2.72, 2.77, 2.79], "C2–Ru(s)": [2.17, 2.4], "H3–Ru(s)": [1.95], "C14–Ru(s)": [2.19, 2.38], "H15–Ru(s)": [1.94], "C16–Ru(s)": [2.04, 2.13, 2.51], "O17–Ru(s)": [2.27], "C18–Ru(s)": [2.04]}, "own_bonds_Å": {"C2–H3": 1.15, "Ru1–C4": 2.26, "C2–C4": 1.47, "Ru1–C6": 2.27, "C4–C6": 1.41, "C6–C8": 1.51, "C8–C11": 1.54, "C2–C14": 1.46, "C11–C14": 1.53, "C14–H15": 1.16, "Ru1–C16": 2.25, "C16–O17": 1.26, "Ru1–C18": 2.09, "C18–O19": 1.18, "Ru1–C20": 1.89, "C20–O21": 1.16}, "bader_charge_e": -0.98, "bader_charges_e": {"Ru1": 0.51, "C2": -0.18, "C4": -0.09, "C6": -0.07, "C8": 0.05, "C11": 0.05, "C14": -0.2, "C16": 0.41, "O17": -1.06, "C18": 0.73, "O19": -1.1, "C20": 0.93, "O21": -1.11}, "work_function_eV": {"clean": 5.2, "with_it": 4.94}, "d_band_centre_of_the_bonded_atoms_when_clean_eV": -1.38, "largest_move_of_a_slab_atom_Å": 0.12, "wavenumbers_cm-1": "45 53 61 78 99 111 122 151 155 180 181 211 224 230 246 297 308 321 344 394 401 410 466 468 484 513 525 531 552 722 794 837 849 859 891 915 973 978 1025 1117 1133 1152 1187 1207 1246 1274 1319 1337 1342 1348 1407 1419 1441 1768 1970 2318 2362 2847 2887 2949 2990 3058 3077", "structure_Å": "Ru1 0.00 0.00 1.83; C2 -2.93 -0.95 1.88; H3 -3.66 -1.85 1.93; C4 -1.73 -1.15 2.72; H5 -1.37 -2.18 2.83; C6 -1.37 -0.15 3.64; H7 -0.75 -0.46 4.49; C8 -2.33 0.97 3.96; H9 -3.01 0.57 4.74; H10 -1.80 1.82 4.43; C11 -3.17 1.48 2.78; H12 -2.64 2.30 2.27; H13 -4.11 1.93 3.17; C14 -3.53 0.37 1.80; H15 -4.68 0.28 1.69; C16 0.82 -2.05 1.41; O17 0.75 -3.11 2.08; C18 -0.05 2.07 2.13; O19 0.10 2.83 3.02; C20 1.42 -0.05 3.07; O21 2.29 -0.08 3.83; Ru(s) 1.63 0.46 -0.26; Ru(s) -0.13 -1.63 -0.34; Ru(s) -2.19 0.04 0.10; Ru(s) -0.37 2.14 0.11; Ru(s) -3.90 -2.10 0.01; Ru(s) -4.76 0.46 -0.24; Ru(s) 2.48 -2.03 0.07; Ru(s) 0.72 -4.17 0.07"}}, "notes": ["Whatever has over nine atoms other than H is in a wider cell than the rest. Each energy is taken against its own cell's clean slab."], "run_times": ["a search for a fragment's poses with the learned potential PET-MAD (117 atoms): 1,388 s on 16 vCPUs (Intel Xeon).", "a search for a step's saddles with the learned potential PET-MAD (117 atoms): 2,193 s on 16 vCPUs (Intel Xeon).", "rev-vdW-DF2 search for a saddle and its ends in our DFT code, with the learned potential PET-MAD choosing the steps, 2 runs (117 atoms): 934 to 16,902 s each on 16 vCPUs (AMD EPYC, Intel Xeon).", "rev-vdW-DF2 relaxation of a slab in our DFT code (96 atoms): 107 s on 16 vCPUs (Intel Xeon).", "rev-vdW-DF2 single point on a slab in our DFT code, with a search for lower electronic states, 3 runs (96 to 117 atoms): 45 to 1,722 s each on 16 vCPUs (AMD EPYC, Intel Xeon).", "r²SCAN+rVV10 single point on a slab in our DFT code, with a search for lower electronic states, 2 runs (96 to 117 atoms): 422 to 646 s each on 16 vCPUs (Intel Xeon).", "optB88-vdW single point on a slab in our DFT code, with a search for lower electronic states, 2 runs (96 to 117 atoms): 58 to 357 s each on 16 vCPUs (AMD EPYC, Intel Xeon).", "RPBE single point on a slab in our DFT code, with a search for lower electronic states, 2 runs (96 to 117 atoms): 39 to 67 s each on 16 vCPUs (AMD EPYC).", "searches for saddles and their ends with a learned potential, and not DFT (117 atoms): 24 s on one shared H100.", "rev-vdW-DF2 force constants of an adsorbate by finite differences in our DFT code, 4 runs (117 atoms): 1,298 to 2,256 s each on 16 vCPUs (AMD EPYC, Intel Xeon)."]}